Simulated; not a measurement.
{"formula": "Ba3ZnRu2O9", "space_group": "P6_3/mmc", "property": "electronic permittivity and Born charges", "method": {"name": "HSE06 perturbation theory, with the ions held, on the structure from r²SCAN, in its magnetic order", "program": "dft", "known_error": "In our tests of HSE06 on 15 magnetic insulators, beside four in which it gave no value or didn't finish, the electronic permittivity was typically 6% from the measured one, and no crystal's mean error was much over 10%, except in two compounds of Eu, whose values were 20 and 51% too high, but no tested crystal had a moment on a 4d or 5d metal."}, "notes": ["The indices and the reflectance, at normal incidence, hold well below the gap and above the vibrations, and the polarisability is by Clausius and Mossotti's relation. A single permittivity is a mean over directions, and the single index and the reflectance follow from the mean electronic permittivity. The principal indices are listed lowest first, and the birefringence is their spread.", "Tensors have x along a and y in the plane of a and b, and a Born tensor is that of the atom at its site's listed position, with a row for each direction of the field. An element's sites are numbered in the structure's order.", "The structure's stability wasn't tested in HSE06.", "The remaining notes are on the crystal's structure and ground state.", "r²SCAN can choose the wrong magnetic order, or give one to a crystal that really has none."], "caution": "Some of these results are doubtful; see the notes after them.", "structure": {"cell": {"a": 5.779, "c": 14.187}, "sites": [["Ba", "2b", 0, 0, 0.25], ["Ba", "4f", "1/3", "2/3", 0.0898], ["Zn", "2a", 0, 0, 0], ["Ru", "4f", "1/3", "2/3", 0.654], ["O", "6h", 0.5164, 0.0328, 0.25], ["O", "12k", 0.1716, 0.3432, 0.5838]], "relaxed_in": "r²SCAN", "starting_structure": "a calculated one from the Materials Project"}, "values": {"electronic_permittivity": 5.11, "refractive_index": 2.26, "principal_refractive_indices": [2.19, 2.19, 2.393], "birefringence": 0.202, "reflectance_below_the_gap": 0.149, "electronic_polarisability_Å3_per_formula_unit": 28.3, "electronic_permittivity_tensor": [[4.8, 0, 0], [0, 4.8, 0], [0, 0, 5.73]], "born_charges_e": [{"site": "Ba1", "mean": 2.72, "tensor": [[3.13, 0, 0], [0, 3.13, 0], [0, 0, 1.91]]}, {"site": "Ba2", "mean": 2.92, "tensor": [[2.84, 0, 0], [0, 2.84, 0], [0, 0, 3.07]]}, {"site": "Zn", "mean": 3.69}, {"site": "Ru", "mean": 4.66, "tensor": [[4.03, 0, 0], [0, 4.03, 0], [0, 0, 5.92]]}, {"site": "O1", "mean": -2.26, "tensor": [[-1.32, 0, 0], [0, -2.53, 0], [0, 0, -2.92]]}, {"site": "O2", "mean": -2.47, "tensor": [[-1.64, 0, 0], [0, -3.29, -0.96], [0, -1.18, -2.47]]}]}, "ground_state": {"method": "r²SCAN", "program": "dft", "energy_above_hull_meV_per_atom": 0, "magnetic_order": "antiferromagnetic"}, "notes_on_the_results": {"notes": ["Where the gap without exact exchange is narrow or closed, as it is here, HSE06's electronic permittivity can be far off.", "The remaining notes are on the crystal's structure and ground state.", "Without a U, the gap in r²SCAN of a compound with moments on an open d shell can be several times too narrow.", "The ground state leaves out spin–orbit coupling, which is strong on Ru, and can change or remove the moments, and with them the order and any gap."]}, "run_times": {"this_property": ["HSE06 single point (30 atoms, 32 k-points, spin-polarised): 2.4 min on 16 vCPUs (AMD EPYC).", "HSE06 DFPT permittivity and Born charges with their ground state (30 atoms, 32 k-points, spin-polarised): 23 min on 32 vCPUs (AMD EPYC).", "Together these used 13 vCPU-hours."]}}